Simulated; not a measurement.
{"formula": "Tl2SeOF4", "space_group": "Cmcm", "property": "electric field gradients and quadrupole couplings", "method": {"name": "r²SCAN+rVV10", "program": "dft", "known_error": "In our tests on 74 crystals, 83 quadrupole couplings of various elements lay typically 10% from the measured ones, and within 25% four times in five, though small ones can be far off."}, "notes": ["The gradients are for atoms at rest. Vzz is the tensor's principal value of largest size. A coupling is the size of eQVzz/h, for the isotope's tabulated quadrupole moment Q (Stone, IAEA, INDC(NDS)-0833, 2021). A site's number counts its element's sites in the structure's order.", "Spin–orbit coupling is left out, which can move the gradients at and beside Tl. In our tests it moved some heavy elements' by next to nothing, and Bi's in Bi₂Se₃ by over half.", "We haven't compared a gradient at Tl1 and Tl2 with measurement, so the known error doesn't cover it.", "The remaining notes are on the crystal's structure and ground state.", "The gap of a halide in r²SCAN+rVV10 is typically 25 to 35% too narrow, by our tests.", "With spin–orbit coupling a gap in r²SCAN+rVV10 is usually too narrow, so it needn't be nearer the real one than the gap without."], "caution": "Some of these results are doubtful; see the notes after them.", "structure": {"cell": {"a": 6.271, "b": 13.436, "c": 6.631}, "sites": [["Tl", "4c", 0, 0.0542, 0.25], ["Tl", "4c", 0, 0.7429, 0.25], ["Se", "4c", 0, 0.3833, 0.25], ["O", "4c", 0, 0.2629, 0.25], ["F", "16h", 0.2263, 0.3877, 0.0406]], "relaxed_in": "r²SCAN+rVV10", "starting_structure": "a guess, made by putting other elements into another crystal's structure, and relaxing or resizing it with learned potentials"}, "values": {"sites": {"Tl1": {"Vzz_1e21_V_per_m2": -3.18, "asymmetry": 0.77}, "Tl2": {"Vzz_1e21_V_per_m2": 1.96, "asymmetry": 0.95}, "Se": {"Vzz_1e21_V_per_m2": -50.2, "asymmetry": 0.0}, "O": {"Vzz_1e21_V_per_m2": 14.8, "asymmetry": 0.01, "Vzz_axis": "along b (towards a neighbouring Se)", "isotope": "17O", "quadrupole_coupling_size_MHz": 9.19, "highest_NQR_line_MHz": 2.76}, "F": {"Vzz_1e21_V_per_m2": 12.2, "asymmetry": 0.21}}}, "ground_state": {"method": "r²SCAN+rVV10", "program": "dft", "energy_above_hull_meV_per_atom": 0, "magnetic_order": "none"}, "notes_on_the_results": {"notes": ["By Löwdin's projections, O's p orbital along the axis of Vzz holds 1.37 electrons, and the two across it 1.75 each on average. These counts move charge from anions to cations, so they compare only between sites with like neighbours, and to about 0.03 electron. In our tests such counts followed large changes of a gradient, but not always those of about 10%.", "Where the asymmetry is near 1, Vzz's sign and axis say little."]}, "run_times": {"this_property": ["r²SCAN+rVV10 single point with electric field gradients (16 atoms, 144 k-points): 17 s on 4 vCPUs (AMD EPYC).", "r²SCAN+rVV10 single point (16 atoms, 144 k-points): 23 s on 4 vCPUs (AMD EPYC).", "Together these used 2.7 vCPU-minutes."]}}